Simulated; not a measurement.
{"formula": "Zn2SeS", "space_group": "P-4m2", "property": "point defect", "of": {"defect": "S on Se's site"}, "method": {"name": "r²SCAN supercell at one k-point, searched from several starting structures in PBEsol, corrected for its size, and set against HSE06's band edges", "program": "VASP 6.6.1, with our DFT code for the band edges and the permittivity, and pydefect 0.10.1 for the correction", "known_error": "This sort of defect wasn't checked systematically, but donors' levels deeper than 0.1 eV were 0.4 eV from measured ones on average, and anion vacancies' 0.6 eV; formation energies were 0.5 eV off for Schottky and Frenkel pairs, nearly all in halides, and a like calculation of neutral oxygen vacancies was 0.8 eV off."}, "notes": ["An electron that might trap itself beside it wasn't sought. Only the nearest neighbours are listed, so longer bonds may be left out. HSE06 often makes so wide a gap too narrow, by a few tenths of an eV or, in the widest, by over 2 eV, so levels may lie further from one edge or both than is given, and one just inside the true gap may be missed. The edges' error also passes into the formation energies of charged states, and of those with a shallow or localised carrier.", "The remaining notes are on the crystal's structure and ground state.", "The gap in r²SCAN is typically 20 to 30% too narrow, by our tests."], "caution": "Some of these results are doubtful; see the notes after them.", "structure": {"cell": {"a": 3.909, "c": 5.527}, "sites": [["Zn", "2g", 0, 0.5, 0.2629], ["Se", "1a", 0, 0, 0], ["S", "1c", 0.5, 0.5, 0.5]], "relaxed_in": "r²SCAN", "starting_structure": "a calculated one from the Materials Project"}, "values": {"host_band_gap_eV": 2.76, "stable_charges": [0], "transition_levels": [], "formation_energy_with_fermi_level_at_valence_band_top_eV": {"0": -0.05}, "formation_energy_with_fermi_level_in_mid_gap_eV": -0.05, "growth_for_these_energies": {"favours_the_defect": "most", "chemical_potentials_from_elements_at_0_K_eV": {"S": -1.96, "Se": -1.7}, "in_equilibrium_with": ["the phases into which the crystal would decompose, in its place", "solid ZnS from the Materials Project", "solid ZnSe from the Materials Project"]}}, "ground_state": {"method": "r²SCAN", "program": "our DFT code", "energy_above_hull_meV_per_atom": 10, "magnetic_order": "none"}, "notes_on_the_results": {"notes": ["Charges from +2 to −2 were calculated, in a supercell of 48 atoms whose images lie 10.3 Å apart. There, at one mean-value k-point, away from Γ, VASP relaxed 14 defect structures with PBEsol, and then, with r²SCAN, the best at each charge that the defect held. A relaxation stops, often at its first step in the second functional, once it is predicted to gain under 4 meV more in the first or 8 meV in the second, and that gain is counted. One that runs out of steps may have up to 50 meV left. The size correction (after Kumagai and Oba) uses a static permittivity of 9.0.", "Aligned by the mean electrostatic potential, HSE06's valence-band top lies 0.38 eV below r²SCAN's, and its conduction-band bottom 0.21 eV above r²SCAN's, whose gap is 2.16 eV with the supercell's settings. Unless it is said below, a deep level stays put while those edges move, so its depth changes by that edge's shift.", "The defect is neutral at every Fermi level, with no level in the gap.", "At a charge of 0, it has 4 Zn at 2.35 Å, where Se had 4 Zn at 2.44 Å.", "These energies put the crystal 10 meV per atom above its competing phases of other formulas, which is within the functional's error, so it is taken as level with them, which narrows the chemical potentials' range or fixes them.", "With the Fermi level at the valence-band top, the formation energy is 1.21 eV at a charge of +2. By these runs that charge is never stable, and in a larger cell the defect may not keep it.", "When neutral it costs about nothing, so it mixes freely with the host."]}, "run_times": {"this_property": ["Our DFT code, r²SCAN single point (4 atoms, 96 k-points): 10 s on 4 vCPUs (AMD EPYC 7R43).", "Our DFT code, HSE06 single point (4 atoms, 108 k-points): 9 s on 16 vCPUs (Intel Xeon).", "Our DFT code, r²SCAN single point with band energies (4 atoms, 216 k-points, bands at 4 k-points): 4 s on 4 vCPUs (AMD EPYC 9R45).", "Our DFT code, r²SCAN DFPT Γ-point phonons, permittivity and Born charges with their ground state (4 atoms, 245 k-points, further k-points of its own for the field's response): 20 s on 4 vCPUs (AMD EPYC 9R45).", "pydefect, finite-size charge corrections, 12 runs: 1 to 3 s each on 4 vCPUs, summing to 25 s.", "Its runs, timed or not, include those on the perfect crystal, and any on an element, but not those behind its hull of competing phases."]}}